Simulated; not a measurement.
{"formula": "TiFe", "space_group": "Pm-3m", "property": "Bader charges", "method": {"name": "r²SCAN, with Bader's analysis of the density", "program": "our DFT code", "known_error": "In our tests on over 100 crystals, our DFT code's and VASP's mean charges of an element differed by 0.01 e in the median, and by about 0.3 e at most, in perchlorates, where our DFT code's match a calculation with all the electrons."}, "notes": ["A Bader charge is not an oxidation state: in a salt it's usually smaller, and in an alloy it also counts how the atoms share the space.", "Our own script averages the atoms' charges, and gives any maximum of the density on a bond between two like atoms of a non-metal or metalloid to those atoms.", "Electrons between the atoms, as in an electride, count as an atom's unless the density has a maximum there."], "values": {"mean_charges_e": {"Ti": 1.31, "Fe": -1.31}, "mean_basin_volumes_Å3": {"Ti": 9.4, "Fe": 16.0}}, "structure": {"cell": {"a": 2.938}, "sites": [["Ti", "1a", 0, 0, 0], ["Fe", "1b", 0.5, 0.5, 0.5]], "relaxed_in": "r²SCAN", "starting_structure": "a measured one from the Crystallography Open Database"}, "ground_state": {"method": "r²SCAN", "program": "our DFT code", "energy_above_hull_meV_per_atom": 0, "magnetic_order": "none"}, "run_times": {"this_property": ["Our DFT code, r²SCAN single point with Bader charges (2 atoms, 8,788 k-points): 3 s on 4 vCPUs (AMD EPYC)."]}}